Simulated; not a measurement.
{"formula": "LiBaF3", "space_group": "Pm-3m", "property": "the electronic and static permittivities, Born charges and optical vibrations at Γ", "method": {"name": "the dielectric response, starting from the crystal as relaxed in revPBE", "program": "our DFT code", "run_in": "revPBE", "as_run": ["Our DFT code calculated the response to a field and the vibrations at Γ by perturbation theory in revPBE, for the relaxed crystal."], "by_quantity": ["birefringence: revPBE, of the electrons alone, at long wavelengths; in size", "refractive index: revPBE, of the electrons alone, at long wavelengths"], "in_general": "Perturbation theory gives the electronic permittivity and, except in most magnets, the Born charges. Where it can't take the ground state's functional, another stands in. Harmonic vibrations give the ions' part. Against measurements, r²SCAN's electronic permittivity was typically 5% off (HSE06's 2%), at worst 31% high or 66% low, and the top frequency 3%. Across 120 crystals, r²SCAN's static permittivity was typically 4% off below 20, and 21% above. Our DFT code gives the electrons' response and force constants. A repeat uses VASP. Our own scripts take slopes where runs give only forces or Berry phases, impose symmetry and sum rules, find the modes, and apply Gonze and Lee's formulas."}, "notes": ["Our DFT code calculated the response to a field and the vibrations at Γ by perturbation theory in revPBE, for the relaxed crystal."], "structure": {"cell": {"a": 4.099}, "sites": [["Li", "1a", 0, 0, 0], ["Ba", "1b", 0.5, 0.5, 0.5], ["F", "3d", 0.5, 0, 0]], "relaxed_in": "revPBE", "starting_structure": "a calculated one from the Materials Project"}, "values": {"electronic_permittivity": 2.53, "static_permittivity": 27.9, "refractive_index": 1.589, "birefringence": 0, "lowest_optical_vibration_at_Γ_in_cm⁻¹": 84, "highest_vibration_at_Γ_without_the_longitudinal_shift_in_cm⁻¹": 330, "highest_vibration_at_Γ_with_the_longitudinal_shift_in_cm⁻¹": 454}, "notes_on_the_results": {"notes": ["Electronic permittivity ε∞, with the ions held: 2.53. Well below the gap and above the vibrations, the mean gives a refractive index of 1.589.", "Born charges in e, as means over directions: Li +1.06, Ba +2.72, F −1.26 (principal values −1.36, −1.36 and −1.05).", "Static permittivity, with the ions free and the cell held: 27.9. Of the 25.4 that the ions add to the mean, 23.8 comes from the vibration at 84 cm⁻¹ (kinetic energy 67% F and 31% Ba). The polar vibrations' mean frequency, weighted by what each adds and taken over inverse squares, is 87 cm⁻¹.", "Optical vibrations at Γ, without the longitudinal shift, in cm⁻¹: 84* (×3), 151 (×3), 293* (×3), 330* (×3). Those marked * are infrared-active. The lowest one's kinetic energy is 67% F and 31% Ba, and the highest one's 84% Li and 15% F. With the field that a long polar wave brings, the highest frequency in any direction is 454 cm⁻¹, and that vibration's kinetic energy is 65% Li and 32% F."]}, "run_times": {"this_calculation": ["Our DFT code, revPBE DFPT Γ-point phonons, permittivity and Born charges with their ground state (5 atoms, 128 k-points, 128-point k-mesh for the density and further k-points of its own for the field's response): 6 s on 4 vCPUs (AMD EPYC)."]}}